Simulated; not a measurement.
{"material": "amorphous Sb₃₄Ge₃₁Te₃₅", "family": "infrared chalcogenide glasses", "design": {"base": "Ge", "second": "Te", "second_percent": 35, "third": "Sb", "third_percent": 34, "fourth": null, "fourth_percent": 0}, "nominal_atomic_percent": {"Ge": 31.0, "Sb": 34.0, "Te": 35.0}, "method": "One cell of this glass, which learned potentials quenched from the melt and DFT then relaxed. One cell's values scatter about the glass's. The melts were cooled under a load, which was chosen to bring six trial glasses near their measured densities. So fast a quench leaves more disorder than a real glass has, and the composition may really crystallise or unmix. VASP then calculated the cells in r²SCAN+rVV10 at one k-point, without spin. A cell counts as relaxed if no force is over 0.15 eV/Å. A learned potential proposes how the ions follow a strain or a field, and directions in which it slides are pinned. That can leave one cell's modulus a fifth too high. The moduli are Voigt's averages, an upper bound. Neighbours are counted within 0.4 Å of the sum of their covalent radii but not across four-membered rings, and their means are over the atoms. The mean bond length averages each kind of bond's median. The formation energy is from the elements' crystals and molecules, whose runs had their own cutoff and k-meshes, with no correction. The electrons' responses are plain r²SCAN's. The spectrum is of independent electrons on a finer mesh, with the empty bands raised by HSE06's shift. Tauc's line is fitted where α is 100,000 to 400,000 per cm. The index is at 1550 nm, from that spectrum alone. The index leaves out the defects' absorption, below the Tauc gap or under 0.25 eV in r²SCAN. A nearly gapless cell's index can be a fifth from the others'.", "check_against_measurements": {"summary": "Against measurements on chalcogenide films and glasses, this method's mean error, and its root-mean-square error in a change, were: density 3% low and 4% (32 cases, and 1 with no value); Young's modulus 14% low and 20% (32 cases); index 7% high and 11% (18 cases); dielectric constant κ 4% high and 24% (8 cases, and 2 with no value); Tauc gap 22% low and 29% (27 cases). Over amorphous materials of all sorts, they were 1% high and 2% for 50 bond lengths, and 1% high and 13% for 53 coordination numbers. Between like materials the Tauc gap did no better than predicting no change. There were too few cases to judge dielectric constant κ. No formation energy or thermal conductivity was compared.", "properties": {"density": {"bar": "met", "least_change_taken_as_resolved": "10%"}, "Young's modulus": {"bar": "missed, with an error in a change of 20%, against a bar of 13% and 44% for predicting no change", "least_change_taken_as_resolved": "22%"}, "refractive index": {"bar": "missed, with an error in a change of 11%, against a bar of 3.5% and 22% for predicting no change", "least_change_taken_as_resolved": "13%"}, "mean bond length": {"bar": "missed, with an error in a change of 2.7% among films, against a bar of 2% and 22% for predicting no change", "least_change_taken_as_resolved": "4%"}, "mean coordination number": {"bar": "missed, with an error in a change of 13% (15% among films), against a bar of 10% and 69% for predicting no change", "least_change_taken_as_resolved": "17%"}}, "failed": {"Tauc gap, between like materials": "an error in a change of 29%, against a bar of 9% and 24% for predicting no change"}}, "atoms_in_the_cell": {"Ge": 31, "Sb": 34, "Te": 35}, "density_g_per_cm3": 5.765, "youngs_modulus_gpa": 28.331, "mean_coordination": 3.12, "mean_bond_length_angstrom": 2.753, "formation_energy_ev_per_atom": 0.091, "bulk_modulus_gpa": 21.447, "shear_modulus_gpa": 11.068, "failures": [], "structure_from_the_learned_potential": {"cubic_cell_side_angstrom": 14.52, "positions_angstrom": {"Ge": [[4.543, 4.127, 1.645], [10.273, 7.328, 6.944], [11.104, 13.001, 6.583], [2.399, 0.794, 11.681], [7.165, 14.37, 4.235], [12.45, 13.742, 8.504], [12.367, 4.297, 4.895], [13.694, 14.244, 13.726], [6.864, 3.371, 1.997], [9.982, 10.859, 6.909], [7.502, 12.165, 9.773], [0.02, 0.165, 11.397], [14.394, 6.377, 1.959], [5.178, 9.388, 11.752], [5.627, 10.566, 9.429], [3.749, 6.36, 2.34], [9.851, 6.952, 2.388], [14.233, 2.83, 1.929], [14.007, 8.236, 12.462], [6.409, 12.85, 6.05], [0.686, 8.101, 8.471], [6.764, 6.922, 14.311], [14.435, 10.854, 12.154], [4.742, 2.629, 5.275], [8.892, 8.215, 8.867], [12.114, 5.977, 3.021], [0.661, 0.76, 0.89], [4.013, 1.035, 7.042], [7.3, 13.919, 8.051], [12.033, 5.512, 9.858], [8.362, 6.671, 10.749]], "Sb": [[3.25, 11.425, 8.35], [12.71, 13.211, 4.487], [12.555, 1.882, 10.783], [6.691, 13.475, 12.052], [3.644, 8.602, 0.857], [0.078, 0.617, 5.596], [11.876, 9.16, 5.955], [8.355, 1.466, 11.868], [0.251, 11.411, 1.914], [8.015, 8.542, 12.621], [7.38, 2.597, 4.584], [3.781, 13.093, 5.933], [9.767, 10.679, 9.614], [7.679, 10.513, 5.48], [13.339, 10.036, 8.268], [9.412, 2.739, 9.551], [6.587, 3.632, 12.573], [4.391, 6.814, 13.041], [10.094, 4.765, 11.515], [7.424, 11.487, 1.184], [10.753, 9.17, 13.644], [7.158, 3.795, 8.128], [0.376, 3.269, 4.516], [6.047, 5.397, 10.319], [1.464, 7.073, 10.919], [3.826, 3.912, 13.63], [1.745, 1.856, 8.201], [9.646, 0.33, 1.024], [5.787, 1.38, 9.029], [1.206, 9.251, 4.654], [1.883, 4.776, 8.085], [8.357, 4.811, 0.209], [6.885, 1.125, 0.507], [11.675, 3.652, 1.665]], "Te": [[9.422, 0.447, 6.941], [0.719, 4.556, 0.266], [10.818, 2.305, 3.983], [0.336, 13.057, 9.413], [0.67, 8.458, 0.583], [3.321, 2.321, 3.068], [9.112, 12.72, 13.674], [8.821, 6.665, 4.888], [3.145, 3.025, 10.543], [11.97, 1.718, 13.541], [12.134, 6.716, 13.695], [0.184, 11.745, 6.038], [12.446, 12.296, 0.428], [3.06, 0.891, 14.218], [5.574, 13.673, 2.158], [1.678, 11.697, 14.048], [9.288, 13.088, 3.315], [6.544, 8.785, 7.648], [12.782, 1.692, 7.581], [6.63, 8.399, 1.975], [5.512, 6.835, 4.161], [14.33, 6.273, 6.82], [12.03, 8.119, 10.149], [10.447, 9.552, 1.902], [11.053, 4.855, 7.429], [11.064, 13.814, 10.679], [1.691, 6.23, 3.889], [3.898, 13.451, 10.62], [5.259, 11.284, 13.699], [14.313, 4.452, 10.493], [2.335, 9.847, 11.094], [3.291, 10.471, 3.324], [4.282, 4.988, 6.332], [1.425, 13.835, 2.889], [2.833, 8.755, 6.984]]}}, "structure_relaxed_by_dft": {"cubic_cell_side_angstrom": 14.624, "positions_angstrom": {"Ge": [[4.687, 4.184, 1.606], [10.358, 7.454, 7.081], [11.153, 13.262, 6.529], [2.423, 0.673, 11.79], [7.25, 14.405, 4.158], [12.55, 13.92, 8.484], [12.063, 3.771, 5.057], [13.627, 14.362, 13.762], [7.046, 3.436, 1.986], [10.068, 11.088, 6.931], [7.488, 12.349, 9.716], [0.002, 0.149, 11.464], [14.529, 6.305, 2.152], [5.452, 9.394, 11.756], [5.638, 10.697, 9.437], [3.809, 6.416, 2.328], [10.156, 6.676, 2.748], [14.368, 2.731, 1.925], [14.263, 8.211, 12.71], [6.486, 12.973, 6.048], [0.594, 7.975, 8.564], [6.891, 7.042, 14.556], [14.464, 10.791, 12.137], [4.936, 2.608, 5.219], [9.02, 8.412, 8.994], [12.347, 5.605, 3.315], [0.622, 0.7, 0.789], [4.209, 1.064, 7.022], [7.382, 14.116, 8.011], [12.078, 5.697, 10.224], [8.409, 6.781, 10.796]], "Sb": [[3.253, 11.502, 8.283], [12.51, 13.747, 4.272], [12.68, 1.945, 10.778], [6.687, 13.577, 12.03], [3.607, 8.708, 0.916], [0.056, 0.532, 5.538], [11.942, 9.296, 6.05], [8.027, 1.677, 12.022], [0.02, 11.541, 1.951], [8.084, 8.604, 12.725], [7.564, 2.524, 4.497], [3.871, 13.209, 5.863], [9.787, 10.921, 9.645], [7.767, 10.607, 5.523], [13.458, 10.033, 8.357], [9.47, 2.863, 9.836], [6.625, 4.118, 12.62], [4.478, 6.906, 13.27], [10.066, 4.89, 11.78], [7.147, 11.672, 0.913], [10.885, 9.105, 13.746], [7.36, 3.941, 8.22], [0.094, 3.191, 4.573], [6.048, 5.621, 10.231], [1.511, 7.048, 10.999], [3.918, 4.055, 13.679], [1.956, 2.058, 8.098], [9.826, 0.024, 0.947], [5.921, 1.504, 9.046], [1.161, 9.292, 4.858], [2.425, 4.913, 8.051], [8.742, 5.22, 0.796], [7.086, 1.189, 0.413], [11.823, 3.522, 1.606]], "Te": [[9.489, 0.626, 6.983], [0.715, 4.568, 0.348], [10.91, 1.556, 3.563], [0.322, 13.222, 9.394], [0.581, 8.443, 0.758], [3.445, 2.394, 3.065], [9.088, 12.563, 13.568], [8.815, 6.75, 5.079], [3.049, 2.937, 10.612], [11.773, 1.686, 13.586], [12.302, 6.672, 13.838], [0.095, 11.671, 6.152], [12.36, 12.471, 0.497], [3.074, 0.799, 14.313], [5.516, 13.999, 2.171], [1.428, 11.733, 14.148], [9.209, 12.885, 3.204], [6.688, 8.935, 7.679], [12.981, 1.786, 7.666], [6.512, 8.818, 1.965], [5.627, 7.019, 4.054], [0.002, 5.96, 6.964], [12.06, 8.291, 10.428], [10.466, 9.202, 1.938], [11.232, 5.104, 7.766], [11.181, 14.082, 10.672], [1.834, 6.156, 3.954], [4.018, 13.643, 10.506], [5.038, 11.319, 13.62], [14.365, 4.564, 10.763], [2.278, 9.917, 11.143], [3.213, 10.546, 3.488], [4.695, 5.012, 6.297], [1.346, 13.924, 2.872], [2.796, 8.711, 7.162]]}}, "run_times": ["melt and quench on a learned NEP in LAMMPS, and an anneal on PET-MAD-S 1.6, 6 runs (100 atoms): 921 to 1,189 s each on 4 vCPUs (AMD EPYC, Intel Xeon).", "r²SCAN+rVV10 relaxation in VASP, 6 runs (100 atoms): 554 to 1,328 s each on 16 vCPUs (AMD EPYC).", "r²SCAN response to a field in VASP, with no result, 3 runs: 68 to 131 s each on 16 vCPUs (AMD EPYC).", "r²SCAN+rVV10 elastic constants in VASP, 6 runs (100 atoms): 734 to 1,619 s each on 16 vCPUs (AMD EPYC, Intel Xeon).", "HSE06 levels in VASP, 4 runs (100 atoms): 145 to 278 s each on 16 vCPUs (AMD EPYC, Intel Xeon).", "r²SCAN optical spectrum in VASP, 4 runs (100 atoms): 403 to 649 s each on 16 vCPUs (AMD EPYC).", "r²SCAN response to a field in VASP (100 atoms): 5,338 s on 16 vCPUs (AMD EPYC)."]}